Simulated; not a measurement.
{"material": "ScRh₃ on 3C-SiC(001)", "family": "contacts to silicon carbide", "design": {"semiconductor": "3C-SiC", "face": "(001)", "contact": "ScRh3"}, "name": "ScRh₃ on 3C-SiC(001)", "semiconductor": "3C-SiC", "semiconductor_face": "(001)", "contact": "ScRh3", "contact_structure": "relaxed from COD 2310176", "contact_space_group": "Pm-3m", "spin": "none, so any magnetic order is left out", "terminating_element": null, "segregated_element": null, "method": "Periodic cells of alternating semiconductor and contact, each with two interfaces and its own orientation of the contact, which takes the strain. The learned potential PET-MAD chose each cell's endings and arrangement. Our DFT code then relaxed all but the semiconductor's middle in r²SCAN (PAW, 480 eV). A barrier joins r²SCAN's Fermi level to the bulk's HSE06 band edges through the electrostatic potential in that middle, with spin–orbit coupling in the valence edge. It and the interface energy are means of the cell's two interfaces. The interface energy is against the bulk semiconductor and the strained contact, whose strain energy is the learned potential's, at the chemical potentials given, which are in the middle of any range that is left free, and against the pure element for any added atoms. That with no reservoir has each cell at the potentials that favour it least, of those that the two crystals allow. A relaxation has settled once its forces are under 0.12 eV/Å and the next step promises under 0.03 eV, or once they are under 0.35 eV/Å and two steps have gained under 0.03 eV.", "check_against_measurements": {"summary": "This method failed its comparison with measurements on such contacts. Against 8 published barriers of cleanly laid or reacted contacts on bare 6H-SiC, it was 0.39 eV off (root mean square), and 0.18 eV too high on average. Seven more, on oxygen-covered 3C-SiC, were 0.71 eV too low. Over all 15, the difference between two contacts was 0.51 eV off, which is worse than the 0.41 eV of predicting none, and had the right sign in only 12 of 23 pairs that differ by 0.2 eV or more. Most compounds, and interface energies, are unchecked. The calculated gaps are 0.11 to 0.14 eV under the measured ones in Hara's thesis (Kyoto University). So these values are this method's, and aren't known to be a real contact's.", "properties": {}}, "notes": ["with one cell, the barrier is that of the arrangement found, and another search could give a different one", "every interface is clean and at 0 K; the search lets the outer 3 to 4 Å of each crystal mix, which for a reactive metal can take up most or all of the contact, as that may be only 11 Å thick", "the search is short and can miss the lowest arrangement, and the barriers have no image lowering or band bending", "the k-mesh is shifted to leave out the zone's centre, so states at a band's very edge aren't sampled; a negative barrier means that the Fermi level lies in the band, and its size is rough", "VASP supplied the band edges' small steps from the k-mesh to the true extrema, and the spin–orbit shift"], "electron_barrier_eV": 0.4, "hole_barrier_eV": 1.82, "hse06_band_gap_eV": 2.22, "interface_energy_J_per_m2": 1.25, "interface_energy_with_no_reservoir_J_per_m2": 1.93, "values_are": "means over the cells", "cells_without_a_result": 0, "barrier_standard_error_eV": 0.27, "barrier_standard_error_is": "from the 0.27 eV by which such a contact's cells usually scatter", "chemical_potentials_against_the_elements_eV": {"Si": -0.36, "C": -0.36, "Sc": -1.31, "Rh": -0.44}, "cells": [{"contact_face": "(100)", "contact_strains_percent": [-0.1, -0.1], "area_angstrom2": 75.8, "formula": "C80Rh52Sc20Si88", "electron_barrier_eV": 0.4, "hole_barrier_eV": 1.82, "interface_energy_J_per_m2": 1.25, "k_mesh": [4, 4, 1], "largest_force_eV_per_angstrom": 0.081, "relaxation_settled": true, "thickest_mixed_layer_angstrom": 0.0, "contact_atoms": 72, "contact_atoms_over_3.6_angstrom_from_the_semiconductors": 50, "structure_from_the_learned_potential": {"lattice_angstrom": [[6.157, 6.157, 0.0], [-6.157, 6.157, 0.0], [0.354, -1.067, 38.082]], "species": ["Rh", "Rh", "Rh", "Rh", "Rh", "Rh", "Rh", "Rh", "Rh", "Rh", "Sc", "Sc", "Sc", "Sc", "Rh", "Sc", "Rh", "Rh", "Rh", "Rh", "Rh", "Si", "Si", "Si", "Si", "Si", "Si", "Si", "Si", "C", "C", "C", "C", "C", "C", "C", "C", "Si", "Si", "Si", "Si", "Si", "Si", "Si", "Si", "C", "C", "C", "C", "C", "C", "C", "C", "Si", "Si", "Si", "Si", "Si", "Si", "Si", "Si", "C", "C", "C", "C", "C", "C", "C", "C", "Si", "Si", "Si", "Si", "Si", "Si", "Si", "Si", "C", "C", "C", "C", "C", "C", "C", "C", "Si", "Si", "Si", "Si", "Si", "Si", "Si", "Si", "C", "C", "C", "C", "C", "C", "C", "C", "Si", "Si", "Si", "Si", "Si", "Si", "Si", "Si", "C", "C", "C", "C", "C", "C", "C", "C", "Si", "Si", "Si", "Si", "Si", "Si", "Si", "Si", "C", "C", "C", "C", "C", "C", "C", "C", "Si", "Si", "Si", "Si", "Si", "Si", "Si", "Si", "C", "C", "C", "C", "C", "C", "C", "C", "Si", "Si", "Si", "Si", "Si", "Si", "Si", "Si", "C", "C", "C", "C", "C", "C", "C", "C", "Si", "Si", "Si", "Si", "Si", "Si", "Si", "Si", "C", "C", "C", "C", "C", "C", "C", "C", "Si", "Si", "Si", "Si", "Si", "Si", "Si", "Si", "Rh", "Rh", "Rh", "Rh", "Sc", "Rh", "Rh", "Sc", "Sc", "Sc", "Sc", "Rh", "Rh", "Rh", "Rh", "Rh", "Rh", "Rh", "Rh", "Rh", "Rh", "Sc", "Sc", "Sc", "Sc", "Sc", "Rh", "Rh", "Rh", "Rh", "Rh", "Rh", "Rh", "Rh", "Rh", "Rh", "Rh", "Rh", "Rh", "Rh", "Rh", "Sc", "Sc", "Sc", "Sc", "Sc", "Rh", "Rh", "Rh", "Rh", "Rh"], "cartesian_positions_angstrom": [[2.19, 3.118, -16.803], [0.962, 5.637, -16.791], [-1.501, 4.403, -16.782], [-1.467, 10.55, -16.784], [3.398, 6.825, -16.779], [-2.756, 6.917, -16.772], [2.245, 9.289, -16.769], [-0.215, 8.138, -16.766], [-5.2, 5.684, -16.765], [-0.279, 1.902, -16.748], [-0.968, 6.347, -14.982], [2.771, 4.777, -14.97], [0.56, 10.058, -14.946], [-2.044, 2.498, -14.891], [0.292, 3.794, -14.831], [-4.623, 7.508, -14.825], [-3.304, 5.087, -14.809], [5.001, 6.178, -14.51], [-1.743, 8.897, -14.413], [1.634, 7.045, -14.341], [-1.528, 4.573, -12.92], [3.235, 6.285, -12.656], [2.609, 9.244, -12.599], [0.328, 3.052, -12.568], [-3.375, 6.157, -12.56], [3.041, 3.042, -12.547], [0.292, 6.216, -12.539], [-6.097, 6.15, -12.542], [-0.077, 9.155, -12.498], [3.094, 4.669, -11.528], [3.073, 7.744, -11.46], [0.023, 1.554, -11.445], [0.084, 4.629, -11.44], [-3.096, 7.673, -11.43], [-0.021, 10.764, -11.436], [-3.152, 4.621, -11.427], [-0.009, 7.66, -11.375], [-1.538, 1.582, -10.389], [4.602, 4.636, -10.378], [1.594, 4.636, -10.365], [-1.558, 7.674, -10.346], [-1.539, 4.62, -10.339], [1.5, 10.772, -10.332], [1.552, 7.695, -10.328], [-4.62, 7.696, -10.33], [4.608, 6.182, -9.288], [-1.553, 9.241, -9.28], [-1.53, 3.092, -9.267], [1.555, 3.095, -9.268], [-1.549, 6.148, -9.256], [1.552, 6.153, -9.254], [1.541, 9.237, -9.25], [-4.629, 6.154, -9.25], [-0.011, 9.239, -8.175], [0.011, 3.09, -8.174], [6.141, 6.164, -8.175], [0.004, 6.155, -8.171], [-3.074, 9.241, -8.168], [3.088, 6.163, -8.168], [-3.074, 3.084, -8.167], [-3.088, 6.152, -8.162], [-0.004, 7.698, -7.086], [-0.001, 1.548, -7.086], [-0.008, 10.779, -7.085], [0.002, 4.622, -7.079], [-3.079, 7.698, -7.082], [3.082, 7.702, -7.08], [3.084, 4.623, -7.079], [-3.078, 4.618, -7.075], [1.538, 1.542, -5.992], [1.535, 10.776, -5.991], [1.539, 7.699, -5.993], [-1.538, 4.619, -5.986], [1.543, 4.621, -5.989], [-1.54, 7.697, -5.99], [-1.537, 1.543, -5.989], [-1.539, 10.777, -5.986], [-1.539, 3.08, -4.9], [-1.539, 6.159, -4.901], [-4.619, 6.159, -4.903], [1.539, 3.08, -4.902], [1.539, 6.16, -4.902], [1.537, 9.237, -4.903], [-1.539, 9.236, -4.901], [4.618, 6.16, -4.901], [0.0, 0.0, -3.81], [0.0, 3.079, -3.81], [-3.079, 3.079, -3.81], [-3.079, 6.157, -3.81], [3.079, 3.079, -3.81], [3.079, 6.157, -3.81], [0.0, 6.157, -3.81], [0.0, 9.236, -3.81], [0.0, 1.539, -2.721], [0.0, 4.618, -2.721], [-3.079, 4.618, -2.721], [-3.079, 7.696, -2.721], [3.079, 4.618, -2.721], [3.079, 7.696, -2.721], [0.0, 7.696, -2.721], [0.0, 10.775, -2.721], [1.539, 10.775, -1.633], [1.539, 1.539, -1.633], [4.618, 7.696, -1.633], [-1.539, 4.618, -1.633], [-1.539, 7.696, -1.633], [4.618, 4.618, -1.633], [1.539, 4.618, -1.633], [1.539, 7.696, -1.633], [-4.618, 6.157, -0.544], [1.539, 3.079, -0.544], [-1.539, 3.079, -0.544], [-1.539, 6.157, -0.544], [-1.539, 9.236, -0.544], [4.618, 6.157, -0.544], [1.539, 6.157, -0.544], [1.539, 9.236, -0.544], [-3.079, 3.079, 0.544], [-3.079, 6.157, 0.544], [0.0, 0.0, 0.544], [0.0, 3.079, 0.544], [0.0, 6.157, 0.544], [0.0, 9.236, 0.544], [3.079, 3.079, 0.544], [3.079, 6.157, 0.544], [-3.079, 4.618, 1.633], [-3.079, 7.696, 1.633], [0.0, 1.539, 1.633], [0.0, 4.618, 1.633], [0.0, 7.696, 1.633], [0.0, 10.775, 1.633], [3.079, 4.618, 1.633], [3.079, 7.696, 1.633], [4.618, 7.696, 2.721], [-1.539, 4.618, 2.721], [-4.618, 4.618, 2.721], [1.539, 1.539, 2.721], [1.539, 4.618, 2.721], [1.539, 7.696, 2.721], [-1.539, 7.696, 2.721], [4.618, 4.618, 2.721], [-1.539, 3.079, 3.81], [-1.539, 6.157, 3.81], [-4.618, 6.157, 3.81], [1.539, 3.079, 3.81], [1.539, 6.157, 3.81], [1.539, 9.236, 3.81], [-1.539, 9.236, 3.81], [4.618, 6.157, 3.81], [0.002, -0.006, 4.898], [0.005, 3.066, 4.902], [-3.077, 3.09, 4.901], [-3.077, 6.147, 4.898], [3.075, 3.073, 4.898], [3.074, 6.164, 4.893], [0.001, 6.152, 4.896], [-0.0, 9.242, 4.901], [-0.005, 7.693, 5.978], [3.071, 7.705, 5.978], [-3.088, 7.682, 5.983], [3.066, 4.624, 5.985], [0.009, 1.522, 5.996], [0.008, 4.606, 5.995], [0.0, 10.785, 6.005], [-3.06, 4.624, 6.013], [-1.546, 7.68, 7.055], [1.53, 7.732, 7.059], [4.611, 7.695, 7.059], [1.537, 4.613, 7.068], [4.592, 4.632, 7.076], [-4.607, 7.638, 7.092], [-4.606, 4.629, 7.104], [-1.503, 4.612, 7.114], [-1.58, 9.24, 8.105], [1.535, 6.225, 8.155], [4.586, 6.17, 8.16], [1.544, 2.989, 8.167], [-1.532, 3.053, 8.171], [1.522, 9.252, 8.162], [-1.499, 6.158, 8.184], [-4.575, 6.137, 8.254], [-0.083, 9.308, 9.227], [-3.024, 8.937, 9.266], [3.067, 9.171, 9.267], [6.115, 6.193, 9.276], [3.072, 6.448, 9.291], [-0.034, 2.743, 9.293], [0.001, 6.616, 9.321], [-2.957, 5.996, 9.38], [1.493, 4.599, 9.651], [-2.193, 7.592, 11.07], [-0.334, 10.978, 11.15], [-3.057, 4.23, 11.237], [4.431, 7.697, 11.551], [2.01, 6.377, 11.544], [0.72, 2.782, 11.558], [-0.578, 5.118, 11.62], [0.82, 8.669, 11.676], [-4.458, 6.459, 11.702], [3.273, 4.046, 11.706], [-1.175, 3.352, 13.472], [-1.096, 9.442, 13.491], [0.06, 6.985, 13.497], [2.609, 8.27, 13.492], [3.843, 5.828, 13.498], [-2.407, 5.832, 13.507], [1.32, 10.695, 13.508], [1.327, 4.571, 13.507], [-3.594, 8.27, 13.515], [0.04, 0.882, 13.529], [-0.528, 5.178, 15.458], [4.401, 7.663, 15.474], [3.175, 3.95, 15.449], [-4.228, 6.418, 15.465], [0.724, 8.861, 15.457], [1.948, 6.413, 15.423], [0.712, 2.727, 15.438], [-0.523, 11.313, 15.436], [-1.751, 7.639, 15.447], [-2.982, 3.974, 15.442], [1.322, 4.558, 17.397], [0.083, 0.866, 17.398], [-1.133, 9.482, 17.396], [-2.369, 5.795, 17.418], [2.563, 8.268, 17.408], [0.109, 7.025, 17.398], [-1.137, 3.34, 17.414], [3.783, 5.794, 17.39], [-3.604, 8.258, 17.407], [1.322, 10.722, 17.413], [-0.52, 5.191, 19.358], [4.407, 7.64, 19.35], [3.168, 3.941, 19.341], [-4.234, 6.416, 19.335], [0.725, 8.888, 19.351], [1.947, 6.415, 19.365], [0.702, 2.722, 19.373], [-0.546, 11.339, 19.369], [-1.728, 7.643, 19.373], [-2.985, 3.959, 19.391]]}, "structure_relaxed_in_r2scan": {"lattice_angstrom": [[6.157, 6.157, 0.0], [-6.157, 6.157, 0.0], [0.346, -1.077, 38.029]], "species": ["Rh", "Rh", "Rh", "Rh", "Rh", "Rh", "Rh", "Rh", "Rh", "Rh", "Sc", "Sc", "Sc", "Sc", "Rh", "Sc", "Rh", "Rh", "Rh", "Rh", "Rh", "Si", "Si", "Si", "Si", "Si", "Si", "Si", "Si", "C", "C", "C", "C", "C", "C", "C", "C", "Si", "Si", "Si", "Si", "Si", "Si", "Si", "Si", "C", "C", "C", "C", "C", "C", "C", "C", "Si", "Si", "Si", "Si", "Si", "Si", "Si", "Si", "C", "C", "C", "C", "C", "C", "C", "C", "Si", "Si", "Si", "Si", "Si", "Si", "Si", "Si", "C", "C", "C", "C", "C", "C", "C", "C", "Si", "Si", "Si", "Si", "Si", "Si", "Si", "Si", "C", "C", "C", "C", "C", "C", "C", "C", "Si", "Si", "Si", "Si", "Si", "Si", "Si", "Si", "C", "C", "C", "C", "C", "C", "C", "C", "Si", "Si", "Si", "Si", "Si", "Si", "Si", "Si", "C", "C", "C", "C", "C", "C", "C", "C", "Si", "Si", "Si", "Si", "Si", "Si", "Si", "Si", "C", "C", "C", "C", "C", "C", "C", "C", "Si", "Si", "Si", "Si", "Si", "Si", "Si", "Si", "C", "C", "C", "C", "C", "C", "C", "C", "Si", "Si", "Si", "Si", "Si", "Si", "Si", "Si", "C", "C", "C", "C", "C", "C", "C", "C", "Si", "Si", "Si", "Si", "Si", "Si", "Si", "Si", "Rh", "Rh", "Rh", "Rh", "Sc", "Rh", "Rh", "Sc", "Sc", "Sc", "Sc", "Rh", "Rh", "Rh", "Rh", "Rh", "Rh", "Rh", "Rh", "Rh", "Rh", "Sc", "Sc", "Sc", "Sc", "Sc", "Rh", "Rh", "Rh", "Rh", "Rh", "Rh", "Rh", "Rh", "Rh", "Rh", "Rh", "Rh", "Rh", "Rh", "Rh", "Sc", "Sc", "Sc", "Sc", "Sc", "Rh", "Rh", "Rh", "Rh", "Rh"], "cartesian_positions_angstrom": [[2.197, 3.11, -16.772], [0.978, 5.645, -16.76], [-1.486, 4.413, -16.758], [-1.45, 10.561, -16.752], [3.41, 6.833, -16.764], [-2.734, 6.943, -16.739], [2.244, 9.299, -16.747], [-0.204, 8.148, -16.724], [-5.185, 5.689, -16.752], [-0.277, 1.894, -16.738], [-0.952, 6.332, -14.999], [2.788, 4.762, -14.981], [0.571, 10.097, -14.951], [-2.037, 2.525, -14.924], [0.319, 3.783, -14.782], [-4.63, 7.496, -14.835], [-3.299, 5.11, -14.786], [4.98, 6.214, -14.483], [-1.705, 8.881, -14.4], [1.659, 7.047, -14.309], [-1.53, 4.568, -12.9], [3.218, 6.279, -12.646], [2.627, 9.226, -12.583], [0.262, 3.046, -12.559], [-3.362, 6.144, -12.568], [3.109, 3.047, -12.547], [0.295, 6.21, -12.543], [-6.116, 6.146, -12.543], [-0.083, 9.149, -12.509], [3.095, 4.657, -11.515], [3.07, 7.733, -11.439], [0.027, 1.542, -11.434], [0.081, 4.628, -11.434], [-3.108, 7.674, -11.438], [-0.02, 10.756, -11.436], [-3.163, 4.611, -11.419], [-0.009, 7.661, -11.377], [-1.54, 1.578, -10.378], [4.604, 4.631, -10.378], [1.593, 4.628, -10.365], [-1.559, 7.671, -10.351], [-1.542, 4.619, -10.339], [1.492, 10.767, -10.327], [1.547, 7.686, -10.323], [-4.619, 7.694, -10.323], [4.61, 6.175, -9.282], [-1.553, 9.238, -9.278], [-1.531, 3.091, -9.264], [1.554, 3.09, -9.26], [-1.552, 6.148, -9.257], [1.547, 6.147, -9.25], [1.537, 9.232, -9.245], [-4.631, 6.153, -9.244], [-0.014, 9.233, -8.175], [0.009, 3.09, -8.174], [6.141, 6.162, -8.173], [0.0, 6.152, -8.171], [-3.073, 9.239, -8.169], [3.086, 6.161, -8.171], [-3.077, 3.082, -8.168], [-3.088, 6.15, -8.162], [-0.005, 7.694, -7.083], [-0.002, 1.546, -7.084], [-0.009, 10.776, -7.083], [0.001, 4.62, -7.076], [-3.08, 7.697, -7.08], [3.082, 7.699, -7.08], [3.083, 4.621, -7.078], [-3.08, 4.616, -7.073], [1.537, 1.54, -5.991], [1.534, 10.774, -5.991], [1.539, 7.698, -5.993], [-1.539, 4.617, -5.987], [1.542, 4.62, -5.99], [-1.542, 7.694, -5.989], [-1.538, 1.542, -5.99], [-1.541, 10.775, -5.988], [-1.539, 3.079, -4.897], [-1.539, 6.156, -4.898], [-4.62, 6.157, -4.901], [1.54, 3.079, -4.9], [1.539, 6.16, -4.9], [1.537, 9.235, -4.9], [-1.539, 9.235, -4.899], [4.619, 6.158, -4.899], [0.0, 0.0, -3.81], [0.0, 3.079, -3.81], [-3.079, 3.079, -3.81], [-3.079, 6.157, -3.81], [3.079, 3.079, -3.81], [3.079, 6.157, -3.81], [0.0, 6.157, -3.81], [0.0, 9.236, -3.81], [0.0, 1.539, -2.721], [0.0, 4.618, -2.721], [-3.079, 4.618, -2.721], [-3.079, 7.696, -2.721], [3.079, 4.618, -2.721], [3.079, 7.696, -2.721], [0.0, 7.696, -2.721], [0.0, 10.775, -2.721], [1.539, 10.775, -1.633], [1.539, 1.539, -1.633], [4.618, 7.696, -1.633], [-1.539, 4.618, -1.633], [-1.539, 7.696, -1.633], [4.618, 4.618, -1.633], [1.539, 4.618, -1.633], [1.539, 7.696, -1.633], [-4.618, 6.157, -0.544], [1.539, 3.079, -0.544], [-1.539, 3.079, -0.544], [-1.539, 6.157, -0.544], [-1.539, 9.236, -0.544], [4.618, 6.157, -0.544], [1.539, 6.157, -0.544], [1.539, 9.236, -0.544], [-3.079, 3.079, 0.544], [-3.079, 6.157, 0.544], [0.0, 0.0, 0.544], [0.0, 3.079, 0.544], [0.0, 6.157, 0.544], [0.0, 9.236, 0.544], [3.079, 3.079, 0.544], [3.079, 6.157, 0.544], [-3.079, 4.618, 1.633], [-3.079, 7.696, 1.633], [0.0, 1.539, 1.633], [0.0, 4.618, 1.633], [0.0, 7.696, 1.633], [0.0, 10.775, 1.633], [3.079, 4.618, 1.633], [3.079, 7.696, 1.633], [4.618, 7.696, 2.721], [-1.539, 4.618, 2.721], [-4.618, 4.618, 2.721], [1.539, 1.539, 2.721], [1.539, 4.618, 2.721], [1.539, 7.696, 2.721], [-1.539, 7.696, 2.721], [4.618, 4.618, 2.721], [-1.539, 3.079, 3.81], [-1.539, 6.157, 3.81], [-4.618, 6.157, 3.81], [1.539, 3.079, 3.81], [1.539, 6.157, 3.81], [1.539, 9.236, 3.81], [-1.539, 9.236, 3.81], [4.618, 6.157, 3.81], [0.001, -0.005, 4.901], [0.006, 3.068, 4.904], [-3.077, 3.092, 4.903], [-3.077, 6.151, 4.901], [3.074, 3.076, 4.901], [3.073, 6.166, 4.896], [0.002, 6.155, 4.9], [-0.002, 9.246, 4.904], [-0.006, 7.698, 5.976], [3.073, 7.709, 5.976], [-3.09, 7.687, 5.981], [3.067, 4.628, 5.987], [0.009, 1.524, 5.994], [0.01, 4.608, 5.994], [-0.001, 10.787, 6.007], [-3.062, 4.625, 6.011], [-1.551, 7.687, 7.054], [1.529, 7.741, 7.058], [4.612, 7.697, 7.056], [1.539, 4.618, 7.07], [4.59, 4.634, 7.082], [-4.609, 7.642, 7.096], [-4.607, 4.629, 7.106], [-1.502, 4.617, 7.109], [-1.575, 9.242, 8.109], [1.531, 6.239, 8.151], [4.592, 6.184, 8.17], [1.548, 2.996, 8.166], [-1.538, 3.05, 8.169], [1.519, 9.254, 8.166], [-1.506, 6.164, 8.17], [-4.581, 6.138, 8.243], [-0.087, 9.311, 9.24], [-3.026, 8.941, 9.277], [3.064, 9.197, 9.276], [6.123, 6.126, 9.279], [3.063, 6.437, 9.301], [-0.033, 2.81, 9.292], [-0.014, 6.607, 9.315], [-2.96, 6.018, 9.377], [1.488, 4.607, 9.635], [-2.191, 7.573, 11.043], [-0.355, 10.933, 11.13], [-3.023, 4.262, 11.215], [4.415, 7.708, 11.571], [2.032, 6.373, 11.523], [0.7, 2.763, 11.52], [-0.555, 5.115, 11.659], [0.864, 8.662, 11.683], [-4.48, 6.446, 11.718], [3.25, 4.027, 11.737], [-1.189, 3.352, 13.475], [-1.092, 9.44, 13.458], [0.057, 6.99, 13.476], [2.606, 8.265, 13.491], [3.862, 5.819, 13.479], [-2.411, 5.821, 13.504], [1.318, 10.683, 13.495], [1.335, 4.563, 13.496], [-3.594, 8.253, 13.499], [0.031, 0.882, 13.514], [-0.523, 5.169, 15.432], [4.403, 7.66, 15.465], [3.185, 3.947, 15.41], [-4.24, 6.412, 15.444], [0.727, 8.854, 15.431], [1.945, 6.4, 15.43], [0.731, 2.724, 15.438], [-0.526, 11.303, 15.43], [-1.754, 7.633, 15.426], [-2.989, 3.979, 15.44], [1.327, 4.561, 17.374], [0.08, 0.864, 17.39], [-1.13, 9.471, 17.372], [-2.367, 5.802, 17.4], [2.568, 8.276, 17.386], [0.114, 7.021, 17.377], [-1.132, 3.344, 17.386], [3.781, 5.788, 17.37], [-3.592, 8.255, 17.39], [1.311, 10.72, 17.403], [-0.522, 5.189, 19.352], [4.412, 7.644, 19.332], [3.168, 3.928, 19.33], [-4.232, 6.409, 19.311], [0.726, 8.885, 19.337], [1.949, 6.411, 19.341], [0.699, 2.727, 19.332], [-0.557, 11.331, 19.332], [-1.721, 7.642, 19.343], [-2.974, 3.955, 19.338]]}}], "notes_on_the_results": {"notes": ["the search could add or remove atoms at the chemical potentials given, as if from a reservoir, and the interface energy includes what that gained; had the two crystals been their only source, with pure elements left over, the same cells would give 1.93 J/m², or less if those elements reacted in turn"]}, "run_times": ["structure search with the learned potential PET-MAD (240 atoms): 1,346 s on 16 vCPUs (AMD EPYC).", "r²SCAN relaxation in our DFT code (240 atoms): 169 s on 16 vCPUs (AMD EPYC).", "r²SCAN single point in our DFT code (240 atoms): 1,701 s on 16 vCPUs (AMD EPYC)."]}